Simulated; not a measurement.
{"formula": "CaMg3Ir", "space_group": "P2_1/m", "property": "Mössbauer parameters", "of": {"nucleus": "193Ir"}, "method": {"name": "r²SCAN", "program": "dft", "known_error": "These runs use's own PAW data, which differ from the ground state's."}, "notes": ["Spin–orbit coupling is left out, which can move the gradients at and beside Ir. In our tests it moved some heavy elements' by next to nothing, and Bi's in Bi₂Se₃ by over half."], "structure": {"cell": {"a": 5.591, "b": 5.975, "c": 7.215, "beta": 109.77}, "sites": [["Ca", "2e", 0.0888, 0.25, 0.3998], ["Mg", "2e", 0.0245, 0.25, 0.8722], ["Mg", "4f", 0.4873, 0.0011, 0.2129], ["Ir", "2e", 0.6491, 0.25, 0.5378]], "relaxed_in": "r²SCAN", "starting_structure": "a calculated one from the Alexandria database"}, "values": {"sites": {"Ir": {"isomer_shift_mm_per_s": 0.87, "quadrupole_splitting_mm_per_s": 2.34, "Vzz_1e21_V_per_m2": 14.8, "asymmetry": 0.38, "Vzz_axis": "along a"}}}, "ground_state": {"method": "r²SCAN", "program": "dft", "energy_above_hull_meV_per_atom": 98, "magnetic_order": "none"}, "notes_on_the_results": {"notes": ["The parameters are for atoms at rest. Velocities are for the γ ray of 73 keV. The splitting has the sign of eQVzz, for the ground level's tabulated quadrupole moment Q of +751 mb (Stone, IAEA, INDC(NDS)-0833, 2021).", "By Löwdin's projections in the DFT code, Ir's d orbitals hold 8.69 electrons, and dxy + dx²−y² − (dxz + dyz)/2 − dz² is −0.01, with z along the axis of Vzz. These counts move charge from anions to cations, so they compare only between sites with like neighbours, and to about 0.03 electron. A positive imbalance makes Vzz more positive, but uneven p orbitals, which aren't counted, often outweigh it.", "The isomer shift is against Ir metal, from the density at the nucleus by a straight line that is fitted to the measured shifts of 7 sites. So few sites make the known error itself unsure, and five of them are complex ions, which we calculated in salts of our own choice."]}, "run_times": {"this_property": ["r²SCAN single point with electric field gradients (10 atoms, 1,728 k-points): 28 s on 16 vCPUs (Intel Xeon).", "r²SCAN single point with electric field gradients on a coarser k-mesh as a check (10 atoms, 810 k-points): 1.9 min on 4 vCPUs (Intel Xeon).", "r²SCAN single point (10 atoms, 420 k-points): 19 s on 16 vCPUs (Intel Xeon).", "Together these used 20 vCPU-minutes."]}}